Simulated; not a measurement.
{"formula": "KCrV2O7", "space_group": "P2/c", "property": "lattice thermal conductivity", "of": {"temperature_K": 600}, "method": {"name": "the phonons' Boltzmann equation with three-phonon, four-phonon and isotope scattering but none by spins, and wave-like tunnelling between branches, on forces from r²SCAN+U", "program": "The DFT code, phono3py 4.13 and FourPhonon 1.3, with our own scripts for the force constants", "known_error": "In our test of r²SCAN near 300 K on 7 crystals with such strongly damped phonons, it was typically a factor of 1.4 from the measured value, and mostly too low. None of those was a metal or a magnet, or held hydrogen."}, "notes": ["The crystal is taken as perfectly ordered, and any mixing of its elements on one kind of site, as in a solid solution, would usually lower the conductivity, and greatly if their masses differ widely.", "The conductivity is a mean over directions, for the perfect lattice as it is at 0 K, whether or not that survives to this temperature.", "The force constants were fitted to the forces in 70 randomly displaced supercells, with Born charges found by perturbation theory with PBEsol+U, on the crystal as relaxed in that, with a U of 2.8 eV on Cr and 2.4 eV on V.", "The forces are those of the ferromagnetic state that was calculated, at 0 K. Heat that the spins carry is left out, and so is their scattering of phonons. That scattering would lower the lattice's part, above all where the spins are disordered. In our test at 300 K, MnF₂, MnO and MnTe, and NiO and Fe₂O₃ with a U, came out at 0.7 to 1.4 times their measured conductivities, but Cr₂O₃ at 3.4 times.", "The strongest bonds set the cubic forces' share, which says little of a loosely held atom.", "The carriers' medians are weighted by the heat that each mode carries, and that of the free path needn't be the product of the other two. These medians follow whichever modes still carry the heat, so more scattering can raise them.", "The carriers' speed along a direction is only its part that way, and the figures that name no direction are of the mean.", "Branches are counted from the lowest at each wavevector.", "The phonons' mesh has 315 wavevectors, and a listed mode's share of the heat is that of all its equivalent wavevectors together. The modes nearest Γ also stand for the longer waves that the mesh misses, so their shares, and those of the lowest frequencies, depend on the mesh. The four-phonon rates are sampled at random, so the lifetime and share of a mode that is scattered mostly that way can be far off.", "Tunnelling between branches is in the conductivity, and is left out of the shares of the heat and of the medians.", "An element's sites are numbered in the order in which the structure lists them.", "The heat capacity and the diffusivity too are the vibrations' alone.", "Wavevectors q are in the reciprocal axes of the conventional cell.", "The remaining notes are on the crystal's structure and ground state.", "In our tests on oxides, the gap in r²SCAN with a U missed measured ones by 0.5 eV on average, and was about as often too wide as too narrow.", "r²SCAN+U can choose the wrong magnetic order, or give one to a crystal that really has none."], "caution": "Some of these results are doubtful; see the notes after them.", "values": {"conductivity_W_per_m_K": 2.2, "conductivity_by_axis_W_per_m_K": {"a": 0.86, "b": 2.5, "c": 3.2}, "principal_conductivities_W_per_m_K": [0.77, 2.5, 3.2], "isotopically_pure_conductivity_W_per_m_K": 2.2, "conductivity_in_100_nm_grains_W_per_m_K": 2.0, "conductivity_by_axis_within_one_100_nm_grain_W_per_m_K": {"a": 0.8, "b": 2.3, "c": 2.9}, "frequency_below_which_heat_is_carried_in_100_nm_grains_cm-1": {"50%": 77, "90%": 404}, "percent_of_heat_by_the_lowest_three_branches_in_100_nm_grains": 56, "lattice_thermal_diffusivity_mm2_per_s": 0.69, "isochoric_heat_capacity_MJ_per_m3_K": 3.13, "heat_carriers": {"median_free_path_nm": 7.4, "median_speed_km_per_s": 3.0, "median_lifetime_ps": 2.2, "percent_of_heat_capacity_that_carries_half_the_heat": 1.0}, "heat_carriers_along_the_best_direction": {"median_speed_km_per_s": 2.6, "median_lifetime_ps": 1.9, "percent_of_heat_capacity_that_carries_half_the_heat": 0.8}, "heat_carriers_along_the_worst_direction": {"median_speed_km_per_s": 1.3, "median_lifetime_ps": 3.2, "percent_of_heat_capacity_that_carries_half_the_heat": 0.27}, "frequency_below_which_heat_is_carried_cm-1": {"50%": 71, "90%": 384}, "percent_of_heat_by_frequency_cm-1": {"0 to 100": 62, "100 to 200": 14, "200 to 300": 8, "300 to 400": 7, "400 to 500": 2, "500 to 600": 3, "over 600": 4}, "percent_of_heat_by_branch": {"1": 19, "2": 23, "3": 19, "4": 1, "5": 1, "6": 1, "7 to 66": 35}, "modes_that_carry_the_most_heat": [{"branch": 3, "at": "q = (0, 0, 1/7)", "equivalent_wavevectors": 2, "frequency_cm-1": 55, "speed_km_per_s": 7.3, "lifetime_ps": 7.1, "percent_of_heat": 3.9}, {"branch": 2, "at": "q = (0, 1/9, 1/7)", "equivalent_wavevectors": 4, "frequency_cm-1": 47, "speed_km_per_s": 4.3, "lifetime_ps": 9.8, "percent_of_heat": 3.6}, {"branch": 3, "at": "q = (0, 1/9, 0)", "equivalent_wavevectors": 2, "frequency_cm-1": 54, "speed_km_per_s": 6.7, "lifetime_ps": 6.5, "percent_of_heat": 3.4}, {"branch": 2, "at": "q = (0, 0, 1/7)", "equivalent_wavevectors": 2, "frequency_cm-1": 31, "speed_km_per_s": 4.3, "lifetime_ps": 12, "percent_of_heat": 2.3}, {"branch": 3, "at": "q = (1/5, 0, −1/7)", "equivalent_wavevectors": 2, "frequency_cm-1": 56, "speed_km_per_s": 6.5, "lifetime_ps": 4.5, "percent_of_heat": 2.2}, {"branch": 2, "at": "q = (1/5, 1/9, −1/7)", "equivalent_wavevectors": 4, "frequency_cm-1": 48, "speed_km_per_s": 4.0, "lifetime_ps": 6.9, "percent_of_heat": 2.1}, {"branch": 2, "at": "q = (0, 1/9, 0)", "equivalent_wavevectors": 2, "frequency_cm-1": 35, "speed_km_per_s": 4.4, "lifetime_ps": 8.8, "percent_of_heat": 1.9}, {"branch": 3, "at": "q = (1/5, 1/9, 0)", "equivalent_wavevectors": 4, "frequency_cm-1": 62, "speed_km_per_s": 5.4, "lifetime_ps": 3.0, "percent_of_heat": 1.8}], "heat_capacity_weighted_anharmonic_linewidth_percent_of_frequency": 4.0, "cubic_forces_at_classical_thermal_displacements_percent_of_harmonic": 21, "four_phonon_percent_of_heat_carrying_phonons_scattering": 20, "tunnelling_percent_of_conductivity": 27}, "structure": {"cell": {"a": 8.107, "b": 4.846, "c": 6.859, "beta": 101.44}, "sites": [["K", "2e", 0, 0.3966, 0.25], ["Cr", "2b", 0.5, 0.5, 0], ["V", "4g", 0.3237, 0.0023, 0.1225], ["O", "2f", 0.5, 0.7138, 0.25], ["O", "4g", 0.1424, 0.1302, 0.6195], ["O", "4g", 0.2875, 0.3223, 0.0193], ["O", "4g", 0.3842, 0.1594, 0.3869]], "relaxed_in": "r²SCAN+U (U = 1 eV on Cr and 1 eV on V)", "starting_structure": "a calculated one from the Materials Project"}, "ground_state": {"method": "r²SCAN+U", "program": "dft", "energy_above_hull_meV_per_atom": 2, "magnetic_order": "ferromagnetic", "kind_of_order_is_decided_in_this_method": false}, "notes_on_the_results": {"notes": ["The direction of the lowest principal value lies 1° from the normal to b and c.", "The conductivity would be 27% higher without four-phonon scattering, and unchanged in the relaxation-time approximation.", "Our own correction for the longest sound waves, which phono3py's mesh samples poorly, gives 9% of the conductivity.", "The grains' walls are taken to scatter every phonon. The conductivity in grains includes 0.59 W/(m K) of tunnelling, which was calculated again with the walls' scattering added to the modes' widths. The values by axis within one grain include tunnelling.", "Tunnelling isn't calculated again for the mean values without four-phonon scattering and with one isotope of each element, but is held at 0.59 W/(m K).", "By the fitted force constants, the lowest optical mode at Γ is 89 cm⁻¹, moving the atoms mostly along a, with 95% of its kinetic energy on K; and the lowest mode of the waves that double the cell, at q = (1/2, 0, 0), is 37 cm⁻¹, moving the atoms mostly along c, with 40% of its kinetic energy on O (12% on O3 and 12% on O4), 38% on V and 21% on Cr. Under 40 cm⁻¹ the fit can be off by tens of cm⁻¹, and can hide a weak instability. A mode can be low because its atoms are heavy, so these shares needn't show which atom is held most loosely.", "At 600 K its phonons are strongly damped. Heat then also shifts their frequencies, which is left out, and can change the value by a third or more.", "A separate calculation of its harmonic spectrum, by frozen waves, found no imaginary mode at its own wavevectors.", "The remaining notes are on the crystal's structure and ground state.", "The magnetic order is undecided, since the lowest states are too close to rank with confidence."]}, "run_times": {"this_property": ["Drawing of randomly displaced supercells: 2 s on 4 vCPUs (Intel Xeon).", "r²SCAN+U single point, 26 runs (spin-polarised): from 37 s (66 atoms, 2×2×2 k-mesh) to 18 min (110 atoms, 2×2×2 k-mesh) on 4 vCPUs, summing to 93 min.", "r²SCAN+U single point, 45 runs (spin-polarised): from 18 s (66 atoms, 2×2×2 k-mesh) to 2.2 min (110 atoms, 12 k-points) on 16 vCPUs, summing to 38 min.", "r²SCAN+U single point, 3 runs (spin-polarised): from 4 s (110 atoms, 4 k-points) to 4 s (110 atoms, 6 k-points) on one H100 GPU, summing to 12 s.", "PBEsol+U single point, 2 runs (22 atoms, spin-polarised): 12 s (36 k-points) and 34 s (150 k-points) on 4 vCPUs.", "PBEsol+U relaxation (22 atoms, 36 k-points, spin-polarised, 6 steps): 26 s on 4 vCPUs (Intel Xeon 6975P-C).", "PBEsol+U single point with band energies, 2 runs (22 atoms, 150 k-points, spin-polarised): 47 s (bands at 71 k-points) and 2.1 min (bands at 95 k-points) on 4 vCPUs.", "PBEsol+U DFPT permittivity and Born charges with their ground state (22 atoms, 60 k-points, spin-polarised): 4.4 min on 16 vCPUs (AMD EPYC).", "phono3py and FourPhonon, phonon Boltzmann transport with three-phonon scattering and randomly sampled four-phonon processes, after a fit of force constants to given forces (22 atoms, 315 three-phonon q-points): 8.2 min on 16 vCPUs (Intel Xeon).", "Together these used 20 vCPU-hours and 12 s of an H100."]}}